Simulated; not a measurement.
{"formula": "YInO3", "space_group": "P6_3cm", "property": "relaxed structure and ground state", "method": {"name": "HSEsol", "program": "dft", "in_general": "The crystal is relaxed with density functional theory in a plane-wave PAW code, using HSEsol, a hybrid of PBEsol with a quarter of exact exchange at short range, with spin. DFT starts from a learned potential's guess (PET-MAD or PET-OMat) where that lies near the starting structure, and from the starting structure too where the guess goes far. A few collinear magnetic orders are tried wherever a moment survives, and the relaxation keeps the starting symmetry unless such an order lowers it. All this is at 0 K, for perfectly ordered crystals, without zero-point energy, spin–orbit coupling, a Hubbard U or long-range dispersion forces. Here r²SCAN relaxes each crystal first and searches its magnetic orders. HSEsol then relaxes it again on a coarser k-mesh, and its energy is corrected to the usual mesh by the change that r²SCAN shows between the two. In HSE06, where we tested it, that leaves an error of about 2 meV per atom in an insulator, and up to 20 in a metal. Where both functionals give a crystal no moments and a gap of over 0.15 eV, and r²SCAN shows that the coarser mesh displaces its structure, that is corrected in the same way.", "caveats": ["HSEsol keeps HSE06's screening length, which HSE06's authors chose partly by its agreement with 13 solids' measured band gaps, and this crystal may have been among them."]}, "values": {"volume_Å3_per_atom": 13.61, "density_g_per_cm3": 6.14, "formation_energy_eV_per_atom": -2.761, "band_gap_eV": 3.6, "least_direct_gap_eV": 3.92, "magnetic_order": "none"}, "structure": {"cell": {"a": 6.23, "c": 12.146}, "sites": [["Y", "2a", 0, 0, 0], ["Y", "4b", "1/3", "2/3", 0.0355], ["In", "6c", 0.3334, 0, 0.2701], ["O", "2a", 0, 0, 0.3017], ["O", "4b", "1/3", "2/3", 0.2426], ["O", "6c", 0.3065, 0, 0.0989], ["O", "6c", 0.3615, 0, 0.4397]], "relaxed_in": "HSEsol", "starting_structure": "a measured one from the Crystallography Open Database", "before_relaxation": {"space_group": "P6_3cm", "cell": {"a": 6.26, "c": 12.249}, "sites": [["Y", "2a", 0, 0, 0], ["Y", "4b", "1/3", "2/3", 0.0312], ["In", "6c", 0.334, 0, 0.2664], ["O", "2a", 0, 0, 0.2803], ["O", "4b", "1/3", "2/3", 0.2344], ["O", "6c", 0.309, 0, 0.0966], ["O", "6c", 0.3679, 0, 0.4361]]}}, "measured": ["Measured at an unlisted temperature: a = 6.260 Å and c = 12.249 Å (Pistorius and Kruger, Journal of Inorganic and Nuclear Chemistry 38, 1471, 1976; COD 4031663). The relaxed volume is 1.8% smaller. In the measured cell, the relaxed fractional coordinates put every atom within 0.21 Å of its measured place."], "notes_on_the_results": {"notes": ["Relaxed YInO₃: space group P6_3cm, 30 atoms in the primitive cell, 13.61 Å³ per atom, 6.14 g/cm³", "Neighbours: Y1 and Y2 have 7 O at 2.26 to 2.52 Å. In has 5 O at 2.07 to 2.11 Å [InO₅ trigonal bipyramid]. O1 and O2 have 3 In at 2.10 to 2.11 Å and 1 Y at 2.41 to 2.52 Å. O3 and O4 have 1 In at 2.07 to 2.09 Å and 3 Y at 2.26 to 2.37 Å. The shortest Y–In distance is 3.48 Å, In–In 3.60 Å and Y–Y 3.60 Å.", "DFT ends in this structure both from the starting structure and from a learned potential's guess. Those two relaxations were in r²SCAN, from whose result HSEsol went on.", "Formation energy: −2.761 eV per atom, from hcp Y (space group P6_3/mmc, ferromagnetic in the lowest state that our search found in HSEsol, unlike the real metal), tetragonal In (space group I4/mmm) and O₂ molecules.", "Magnetism: no moments.", "r²SCAN had relaxed the crystal to 14.01 Å³ per atom.", "Band gap (HSEsol): 3.60 eV, indirect, from a point near k = (0.38, 0, 0) to Γ. The least direct gap is 3.92 eV, at Γ. On this structure r²SCAN's gap is 2.76 eV, and its least direct gap is 3.01 eV. Here k is in the reciprocal axes of the conventional cell."]}, "run_times": {"this_calculation": ["r²SCAN single point, 5 runs (30 atoms): from 16 s (32 k-points, spin-polarised) to 53 s (108 k-points) on 4 vCPUs, summing to 2.5 min.", "r²SCAN relaxation, 2 runs (30 atoms, 32 k-points, 5 steps): 6 to 7 s each on 16 vCPUs (AMD EPYC).", "HSEsol relaxation (30 atoms, 18 k-points, 6 steps): 4.0 min on 16 vCPUs (AMD EPYC).", "r²SCAN single point with band energies (30 atoms, 32 k-points, bands at 40 k-points): 24 s on 16 vCPUs (Intel Xeon).", "r²SCAN single point with band energies (30 atoms, 32 k-points, bands at 13 k-points): 17 s on 4 vCPUs (AMD EPYC).", "HSEsol single point with band energies (30 atoms, 32 k-points, bands at 1 k-point): 1.7 min on 16 vCPUs (Intel Xeon).", "Together these used 1.9 vCPU-hours."]}}